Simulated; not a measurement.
{"formula": "Hf2Mn3Ni", "space_group": "R-3m", "property": "electric field gradients and quadrupole couplings", "method": {"name": "r²SCAN", "program": "our DFT code", "known_error": "In our tests on 74 crystals, none a known magnet or with a U, 83 quadrupole couplings lay typically 10% from the measured ones, but small ones can be far off, and in four salts with nearly degenerate d orbitals Fe's Mössbauer splittings were mostly 1.6 to 3 times too large."}, "notes": ["The gradients are for atoms at rest. Vzz is the tensor's principal value of largest size. A coupling is the size of eQVzz/h, for the isotope's tabulated quadrupole moment Q (Stone, IAEA, INDC(NDS)-0833, 2021).", "Spin–orbit coupling is left out, which can move the gradients at and beside Hf. In our tests it moved some heavy elements' by next to nothing, and Bi's in Bi₂Se₃ by over half.", "The gradient at Ni is less sure than the known error says. In our repeats of gradients over 0.3 × 10²¹ V/m² that passed our other checks, our DFT code's and VASP's sizes differed by over a quarter at 17 of 48 sites of Ni and 12 of 44 of Ir, against 4% of all others.", "The gradients are those of the magnetic state, whose order, uneven filling of the orbitals or slight distortion can give a site a gradient or an asymmetry that the structure's symmetry forbids. Where it makes a site's atoms differ, the largest is given. An NQR line leaves out the hyperfine field of that order, which would split it.", "The remaining notes are on the crystal's structure and ground state.", "r²SCAN can give a metal moments that are too large, or that the real one lacks, and can choose the wrong order.", "r²SCAN's large moments on Mn made several metals' volumes over 5% too large in our tests."], "caution": "Some of these results are doubtful; see the notes after them.", "structure": {"cell": {"a": 5.164, "c": 12.052}, "sites": [["Hf", "6c", 0, 0, 0.3746], ["Mn", "9d", 0.5, 0, 0.5], ["Ni", "3a", 0, 0, 0]], "relaxed_in": "r²SCAN", "starting_structure": "a calculated one from the Alexandria database"}, "values": {"sites": {"Hf": {"Vzz_1e21_V_per_m2": -8.5, "asymmetry": 0.0, "isotope": "177Hf", "quadrupole_coupling_size_MHz": 693, "highest_NQR_line_MHz": 149}, "Mn": {"Vzz_1e21_V_per_m2": -3.11, "asymmetry": 0.02, "Vzz_axis": "at 47° to its shortest bond (to Ni)", "isotope": "55Mn", "quadrupole_coupling_size_MHz": 24.8, "highest_NQR_line_MHz": 7.43}, "Ni": {"Vzz_1e21_V_per_m2": -3.2, "asymmetry": 0.0, "isotope": "61Ni", "quadrupole_coupling_size_MHz": 12.6, "highest_NQR_line_MHz": 6.28}}}, "ground_state": {"method": "r²SCAN", "program": "our DFT code", "energy_above_hull_meV_per_atom": 13, "magnetic_order": "ferrimagnetic"}, "notes_on_the_results": {"notes": ["Among the atoms of Mn, Vzz lies along 3 different directions.", "By Löwdin's projections, Mn's d orbitals hold 5.73 electrons, and dxy + dx²−y² − (dxz + dyz)/2 − dz² is −0.06, with z along the axis of Vzz. These counts move charge from anions to cations, so they compare only between sites with like neighbours, and to about 0.03 electron. A positive imbalance makes Vzz more positive, but uneven p orbitals, which aren't counted, often outweigh it.", "At Hf and Ni, a coarser mesh of k-points may change the gradient by up to a quarter, or by 0.04 × 10²¹ V/m² where it is small."]}, "run_times": {"this_property": ["Our DFT code, r²SCAN single point with electric field gradients, 2 runs (6 atoms, spin-polarised): 34 s (16×16×16 k-mesh) and 44 s (13×13×13 k-mesh) on 16 vCPUs (AMD EPYC).", "Our DFT code, r²SCAN single point (6 atoms, 1,024 k-points, spin-polarised): 2.1 min on 4 vCPUs (AMD EPYC).", "Together these used 29 vCPU-minutes."]}}